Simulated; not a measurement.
{"formula": "PtGa5", "space_group": "I4/mcm", "property": "optical response and colour of a metal", "method": {"name": "r²SCAN", "program": "dft", "known_error": "In our tests on 21 metals, its reflectance near 633 nm missed the measured one by 4 percentage points in the median, but by 19 to 28 in copper, TiN and AuAl₂, and in an earlier test by 38 in VN."}, "notes": ["The spectrum is that of independent particles, without local fields or spin–orbit coupling. The free electrons' damping isn't calculated, but taken as 0.1 eV. The transitions between bands are smeared by 0.1 eV, and their lifetimes, which would smooth peaks and dips, are left out.", "A reflectance is a flat surface's at normal incidence, and the colour is that of its mirror reflection in daylight. They and ε are means over polarisations. The film is free-standing and has that mean ε, and the sunlight is AM1.5G. The sphere is far smaller than the wavelength, and a value for a range is a mean over photon energy.", "The lowest plasmon is taken as the first energy at which ε₁ rises through zero with an ε₂ under 2, or under 5 if that zero is sharp. The strongest peak of energy loss can lie far higher. Over 8 eV ε₁ often grazes zero, so the plasmon can be many eV wide, and another zero could have counted. Its energy hasn't been tested against measurement."], "caution": "The crystal's structure or ground state is in some doubt; see the notes after the results.", "values": {"unscreened_plasma_energy_of_free_electrons_eV": 4.57, "least_unscreened_plasma_energy_over_polarisations_eV": 2.9, "polarisation_of_plasmon_and_onset": "along c", "lowest_plasmon_eV": 15.16, "interband_onset_eV": null, "reflectance_percent": {"450 nm": 69, "550 nm": 65, "633 nm": 65, "650 nm": 65}, "permittivity_at_633_nm": {"ε1": 3.5, "ε2": 43}, "interband_ε2": {"0.5 eV": 18, "0.75 eV": 30, "1 eV": 30, "1.25 eV": 50, "1.5 eV": 45, "2 eV": 42, "3 eV": 22, "5 eV": 6.9}, "colour_CIELAB": {"L*": 85, "a*": 0, "b*": -3, "C*": 3}, "sunlight_absorbed_by_an_opaque_piece_percent": 35, "daylight_through_a_10_nm_film_percent": 10, "width_of_hyperbolic_range_eV": 0.03, "absorption_of_a_small_sphere_in_water_um2_per_um3": {"400 to 700 nm": 7.0, "700 to 1350 nm": 2.3}, "mean_interband_ε2_from_800_to_2500_nm": 36}, "structure": {"cell": {"a": 6.452, "c": 9.875}, "sites": [["Pt", "4a", 0, 0, 0.25], ["Ga", "4c", 0, 0, 0], ["Ga", "16l", 0.1434, 0.6434, 0.14]], "relaxed_in": "r²SCAN", "starting_structure": "a calculated one from the Alexandria database"}, "ground_state": {"method": "r²SCAN", "program": "dft", "energy_above_hull_meV_per_atom": 25, "magnetic_order": "none"}, "notes_on_the_results": {"notes": ["The free electrons' plasma energy is 4.57 eV (2.9 across c and 6.8 along c). The plasmon is given for light polarised along c, where the crystal conducts best. That polarisation's ε₁ first rises through zero at 1.00 eV, but with an ε₂ of 54 that is too damped to count as a plasmon. The lowest zero that is sharp, or has little loss, is the plasmon at 15.16 eV.", "Up to 8 eV, the mean ε₂ of the transitions between bands has a local peak of 49 at 1.3 eV. For light polarised along c, the ε₂ of the transitions between bands is already over 1 at 0.3 eV, the lowest energy that is looked at, so no onset is given. A clear window, in which it stays under 1 just above the plasmon, is looked for only where the plasmon lies under 5 eV.", "At 633 nm, by axis, ε is 15 + 42i across c and −20 + 45i along c. Depending on the polarisation, it reflects 61% across c and 74% along c, a contrast of 12 points by the unrounded values.", "The absorption of a small sphere of it in water has no strong, clear peak between 0.5 and 5 eV, but rises to 62 μm² per μm³ by 5 eV. The sphere's plasmon needs ε₁ near −3.5 and a small ε₂.", "From 1.27 eV to 2.49 eV, ε₁ is negative for one polarisation and positive for another, and that is the widest of several such stretches. But to count as hyperbolic it has to be larger in size than ε₂ in both, and no such range is 0.05 eV wide. Within that stretch it comes nearest at 1.91 eV, where ε is 18 + 42i across c and −19 + 47i along c.", "The remaining notes are on the crystal's structure and ground state.", "The crystal lies 25 meV per atom above another structure of this formula, one from the Materials Project in space group P2_1/m."]}, "run_times": {"this_property": ["r²SCAN single point with independent-particle optics (12 atoms, 7×7×7 k-mesh, 155 bands, k·p interpolation between the k-points): 62 s on 4 vCPUs (AMD EPYC)."]}}